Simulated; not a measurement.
{"formula": "C15H9N3O2", "space_group": "P-1", "property": "spin–orbit splittings at the band edges", "method": {"name": "r²SCAN with spin–orbit coupling", "program": "dft", "known_error": "In our tests on 11 semiconductors with no atom heavier than tellurium, r²SCAN's split-off energies were typically 5% under the measured ones (in Carrier and Wei, arXiv:cond-mat/0403409), while its gaps are usually too narrow, and its spin splittings have had only one test against measurement (Sakano et al., arXiv:1205.3005)."}, "notes": ["The bands, and so the gap, were made self-consistent with spin–orbit coupling, with no atom moved.", "The crystal has an inversion, which with time reversal keeps every level twofold, so no band's spins are split.", "Coordinates of k are in the reciprocal axes of the conventional cell.", "The remaining notes are on the crystal's structure and ground state.", "In a crystal of molecules, the gap in r²SCAN+rVV10 was typically 35 to 45% narrower than by G₀W₀ in our tests."], "structure": {"cell": {"a": 6.906, "b": 8.405, "c": 10.475, "alpha": 97.11, "beta": 93.8, "gamma": 113.57}, "sites": [["C", "2i", 0.1037, 0.2534, 0.0858], ["C", "2i", 0.1777, 0.4785, 0.2784], ["C", "2i", 0.1762, 0.7114, 0.4456], ["C", "2i", 0.1908, 0.8796, 0.4836], ["C", "2i", 0.2026, 0.658, 0.3187], ["C", "2i", 0.2399, 0.3441, 0.8874], ["C", "2i", 0.2364, 0.998, 0.3952], ["C", "2i", 0.2435, 0.5677, 0.0637], ["C", "2i", 0.2495, 0.7765, 0.2297], ["C", "2i", 0.2731, 0.2932, 0.7616], ["C", "2i", 0.2682, 0.9481, 0.2704], ["C", "2i", 0.2765, 0.5185, 0.9321], ["C", "2i", 0.3387, 0.4171, 0.6802], ["C", "2i", 0.3452, 0.6429, 0.8486], ["C", "2i", 0.3758, 0.5923, 0.7239], ["H", "2i", 0.1059, 0.0893, 0.9284], ["H", "2i", 0.1385, 0.6181, 0.5123], ["H", "2i", 0.162, 0.9163, 0.581], ["H", "2i", 0.243, 0.1569, 0.7295], ["H", "2i", 0.2424, 0.1287, 0.4227], ["H", "2i", 0.3021, 0.0377, 0.2007], ["H", "2i", 0.3609, 0.3789, 0.5816], ["H", "2i", 0.3714, 0.7774, 0.8845], ["H", "2i", 0.4297, 0.6886, 0.6598], ["O", "2i", -0.0044, 0.1353, 0.1416], ["O", "2i", 0.1623, 0.3738, 0.3513], ["N", "2i", 0.1613, 0.2208, 0.9676], ["N", "2i", 0.1768, 0.434, 0.1409], ["N", "2i", 0.2772, 0.7295, 0.1046]], "relaxed_in": "r²SCAN+rVV10", "starting_structure": "a measured one from the Crystallography Open Database"}, "values": {"r²SCAN_gap_without_the_coupling_eV": 2.7, "r²SCAN_gap_with_the_coupling_eV": 2.7, "valence_top_at": "near k = (0.17, 0.08, 0)", "conduction_bottom_at": "zone-boundary point k = (0.5, −0.5, 0.5)", "valence_spin_splitting_meV": 0, "valence_spin_splitting_coefficient_α_eV_Å": 0, "conduction_spin_splitting_meV": 0, "conduction_spin_splitting_coefficient_α_eV_Å": 0}, "ground_state": {"method": "r²SCAN+rVV10", "program": "dft", "energy_above_hull_meV_per_atom": 196, "magnetic_order": "none"}, "notes_on_the_results": {"notes": ["Without the coupling, neither edge is a threefold level that lies clear of the other bands, so no split-off energy is given."]}, "run_times": {"this_property": ["r²SCAN single point, 2 runs (58 atoms): 14 s (24 k-points) and 15 s (80 k-points) on 16 vCPUs.", "r²SCAN single point with band energies, 3 runs (58 atoms, 24 k-points): from 7 s (bands at 15 k-points) to 54 s (bands at 68 k-points) on 16 vCPUs, summing to 76 s.", "r²SCAN+SOC single point with band energies (58 atoms, 24 k-points, with a search for the band edges over many further k-points): 22 s on 16 vCPUs (AMD EPYC).", "Together these used 34 vCPU-minutes."]}}